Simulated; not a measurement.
{"formula": "Fr2LiAsO4", "space_group": "Cmc2_1", "property": "spin–orbit splittings at the band edges", "method": {"name": "r²SCAN with spin–orbit coupling", "program": "dft", "known_error": "In our tests on 11 semiconductors with no atom heavier than tellurium, r²SCAN's split-off energies were typically 5% under the measured ones (in Carrier and Wei, arXiv:cond-mat/0403409), while its gaps are usually too narrow, and its spin splittings have had only one test against measurement (Sakano et al., arXiv:1205.3005)."}, "notes": ["The bands, and so the gap, were made self-consistent with spin–orbit coupling, with no atom moved.", "Coordinates of k are in the reciprocal axes of the conventional cell.", "The remaining notes are on the crystal's structure and ground state.", "Nearly all the compounds of Fr from which the hull is built are copies of like elements' compounds, so a missing competing phase is likelier than usual.", "The gap in r²SCAN is typically 20 to 30% too narrow, by our tests."], "values": {"r²SCAN_gap_without_the_coupling_eV": 4.25, "r²SCAN_gap_with_the_coupling_eV": 4.23, "valence_top_at": "near k = (0.02, 1, 0)", "conduction_bottom_at": "Γ", "valence_spin_splitting_meV": 5, "valence_spin_splitting_coefficient_α_eV_Å": 0.11, "conduction_spin_splitting_meV": 0, "conduction_spin_splitting_coefficient_α_eV_Å": "under 0.05"}, "structure": {"cell": {"a": 6.059, "b": 12.599, "c": 8.321}, "sites": [["Fr", "4a", 0, 0.071, 0], ["Fr", "4a", 0, 0.396, 0.1445], ["Li", "4a", 0, 0.2082, 0.4149], ["As", "4a", 0, 0.2975, 0.7008], ["O", "4a", 0, 0.1659, 0.6522], ["O", "4a", 0, 0.3591, 0.5188], ["O", "8b", 0.2297, 0.3303, 0.806]], "relaxed_in": "r²SCAN", "starting_structure": "a guess, made by putting other elements into another crystal's structure, with its cell estimated from like compounds, by learned potentials and a fit to DFT's volumes"}, "ground_state": {"method": "r²SCAN", "program": "dft", "energy_above_hull_meV_per_atom": 0, "magnetic_order": "none"}, "notes_on_the_results": {"notes": ["Without the coupling, neither edge is a threefold level that lies clear of the other bands, so no split-off energy is given.", "Spins at the valence edge: the band's two branches lie 4.6 meV apart. The edge lies 0.022 Å⁻¹ from the zone-boundary point k = (0, 1, 0), where time reversal makes them meet, and 1.0 meV higher than the band there. Near that point they part by 2αk, with a linear coefficient α of 0.11 eV Å along [1 0 0] and next to nothing across it. The spins keep mostly to one axis, along [0 1 0]. Their component along it makes up 98% of their squared length, with each direction of k weighted by its splitting squared. Rashba's pattern makes up 63% of the spins' squared length, with the same weights.", "Spins at the conduction edge: the band's two branches lie within 1 meV of each other. Near Γ they have no splitting that is linear in k, or one with a coefficient under 0.05 eV Å. The fit gives about 0.012, which is too small to be resolved here."]}, "run_times": {"this_property": ["r²SCAN+SOC single point with band energies (16 atoms, 36 k-points, with a search for the band edges over many further k-points): 10 min on 16 vCPUs (Intel Xeon)."]}}